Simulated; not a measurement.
{"formula": "Zn4B6O13", "space_group": "I-43m", "property": "point defect", "of": {"defect": "F on O's site", "site": ["O", "24g", 0.14, 0.14, 0.4151]}, "method": {"name": "r²SCAN supercell at one k-point, searched from several starting structures in PBEsol, corrected for its size, and set against HSE06's band edges", "program": "VASP 6.6.1, with our DFT code for the band edges and the permittivity, and pydefect 0.10.1 for the correction"}, "notes": ["The remaining notes are on the crystal's structure and ground state.", "The gap in r²SCAN is typically 20 to 30% too narrow, by our tests."], "caution": "Some of these results are doubtful; see the notes after them.", "values": {"host_band_gap_eV": 5.48, "stable_charges": null, "transition_levels": [{"charges": "+1/0", "above_valence_band_eV": null, "below_conduction_band_eV": null}, {"charges": "0/-1", "above_valence_band_eV": null, "below_conduction_band_eV": null}], "formation_energy_with_fermi_level_at_valence_band_top_eV": {"+1": -2.69, "0": null, "-1": 7.3}, "formation_energy_with_fermi_level_in_mid_gap_eV": 0.05, "growth_for_these_energies": {"favours_the_defect": "most", "chemical_potentials_from_elements_at_0_K_eV": {"F": -3.89, "O": -3.62}, "in_equilibrium_with": ["elemental Zn", "solid ZnF₂ from the Materials Project", "solid Zn₃B₇O₁₃F (structure by analogy)"]}, "unpaired_electrons": {"+1": 0, "0": 1, "-1": 0}}, "structure": {"cell": {"a": 7.462}, "sites": [["Zn", "8c", 0.1527, 0.1527, 0.1527], ["B", "12d", 0.25, 0.5, 0], ["O", "2a", 0, 0, 0], ["O", "24g", 0.14, 0.14, 0.4151]], "relaxed_in": "r²SCAN", "starting_structure": "a measured one from the Crystallography Open Database"}, "ground_state": {"method": "r²SCAN", "program": "our DFT code", "energy_above_hull_meV_per_atom": 0, "magnetic_order": "none"}, "notes_on_the_results": {"notes": ["Charges from +1 to −1 were calculated, in a supercell of 92 atoms whose images lie 10.6 Å apart. There, at one mean-value k-point, away from Γ, VASP relaxed eleven defect structures with PBEsol, and then, with r²SCAN, the best at each charge that the defect held. A relaxation stops, often at its first step in the second functional, once it is predicted to gain under 4 meV more in the first or 8 meV in the second, and that gain is counted. One that runs out of steps may have up to 50 meV left. The size correction (after Kumagai and Oba) uses a static permittivity of 7.3. Of two sites it is on the one that is lowest at a charge of +1, by 0.43 eV in PBEsol. Its other charges were started only there, and on another site its levels may differ.", "Aligned by the mean electrostatic potential, HSE06's valence-band top lies 0.92 eV below r²SCAN's, and its conduction-band bottom 0.46 eV above r²SCAN's, whose gap is 4.10 eV with the supercell's settings. Unless it is said below, a deep level stays put while those edges move, so its depth changes by that edge's shift.", "The charges' crossing (+1/−1) lies 4.99 eV above the valence-band top.", "At a charge of +1, it has 2 B at 1.67 to 1.69 Å and 1 Zn at 2.17 Å, where O had 2 B at 1.47 Å and 1 Zn at 1.96 Å. At a charge of −1, it has 2 B at 1.62 Å, where O had 2 B at 1.47 Å and 1 Zn at 1.96 Å (of which 1 Zn is now 2.46 Å away), and one O atom has moved 1.4 Å away from the defect's site. At a charge of 0 the defect has the localised electron. 38% of its orbital is on one Zn, with 21% on one O nearby. The Zn's 3 bonds to O, of 1.93 Å, lengthen by between 0.11 and 0.25 Å, and its bond to F, of 2.17 Å, lengthens by 0.20 Å.", "The following capture's numbers are only for information, and aren't settled, since the energy of one of its two charges isn't. At a charge of 0 the defect can capture a hole from the valence-band top, which frees 4.73 eV. The atoms then move, by 2.6 amu^½ Å in mass-weighted distance, and give 1.40 eV to phonons, so the emission peaks at 3.34 eV. Of that relaxation, 0.33 eV is the correction for the cell's size, mostly for the ions' polarisation beyond it. The motion and its forces are only those within the cell. By the forces that set off that motion, the phonons' mean energy is 56 meV, and so the Huang–Rhys factor is 25. That makes the band 0.66 eV wide at half its height in the cold, and 0.74 eV at 300 K. The two states' parabolas cross 2.0 eV up, which is the classical barrier to capture without light. Any error in HSE06's gap passes into these energies.", "At a charge of −1 the extra electrons spread widely from each of the search's usual starting structures that settled in PBEsol, whose conduction band lies too low. So three distorted starting structures were relaxed again at a k-point where that band lies 0.29 eV higher. The lowest structure that kept those electrons localised was relaxed in r²SCAN at the usual k-point, and kept them there too.", "At a charge of 0 the electron is loosely trapped. In our tests such ones came out up to 1.1 eV deeper than in HSE06, so that charge's energy and levels aren't settled.", "These numbers aren't settled, and are only for information. The charges that came out stable are +1, 0 and −1. With the Fermi level at the valence-band top, the formation energy came out at 2.04 eV at a charge of 0. A localised carrier's energy is from an orbital of the distorted cell without it, and moves with its band edge from r²SCAN to HSE06. Counted from the valence-band top, the runs put the level (+1/0) at 4.73 eV and the level (0/−1) at 5.25 eV.", "F₂ and O₂ are taken as no richer than at 1000 K and 1 bar, and all else is at 0 K. With the Fermi level less than 2.69 eV above the valence-band top its energy is below zero, so it would form until it had pushed the Fermi level back.", "Only the nearest neighbours are listed, so longer bonds may be left out. HSE06 often makes so wide a gap too narrow, by a few tenths of an eV or, in the widest, by over 2 eV, so levels may lie further from one edge or both than is given, and one just inside the true gap may be missed. The edges' error also passes into the formation energies of charged states, and of those with a shallow or localised carrier."], "on_the_method": {"known_error": "Twenty donors' levels were 0.15 eV from measured ones on average, but the seven deeper than 0.1 eV were 0.4 off and the worst 1.4; formation energies were 0.5 eV off for Schottky and Frenkel pairs, nearly all in halides, and a like calculation of neutral oxygen vacancies was 0.8 eV off."}}, "run_times": {"this_property": ["Our DFT code, r²SCAN single point (23 atoms, 4×4×4 k-mesh): 10 s on 4 vCPUs (AMD EPYC).", "Our DFT code, HSE06 single point with band energies (23 atoms, 3×3×3 k-mesh, bands at 1 k-point): 18 s on 16 vCPUs (AMD EPYC).", "Our DFT code, r²SCAN single point with band energies (23 atoms, 5×5×5 k-mesh, bands at 4 k-points): 12 s on 4 vCPUs (AMD EPYC).", "Our DFT code, r²SCAN DFPT Γ-point phonons, permittivity and Born charges with their ground state (23 atoms, 4×4×4 k-mesh, further k-points of its own for the field's response): 81 s on 4 vCPUs (AMD EPYC 9R45).", "pydefect, finite-size charge corrections, 14 runs: 2 to 3 s each on 4 vCPUs, summing to 34 s.", "Its runs, timed or not, include those on the perfect crystal, and any on an element, but not those behind its hull of competing phases."]}}